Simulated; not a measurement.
{"formula": "Ba2PuTiO6", "space_group": "Fm-3m", "property": "refractive index and optical absorption", "method": {"name": "r²SCAN by independent particles, moved to HSE06's gap, without excitons, local fields, phonons or spin–orbit coupling", "program": "dft", "known_error": "We have no test on magnets, and in our tests on 54 other crystals with direct gaps over 1.2 eV, it missed the refractive index measured below the gap by 3% on average."}, "notes": ["Spin–orbit coupling, which is left out, splits a partly filled f shell, and may change the gap and this spectrum markedly.", "The onsets share the error of HSE06's gap. We have no test on such magnets, and in our tests on four magnetic dioxides of actinides HSE06 missed the measured gap by 0.3 eV on average.", "The remaining notes are on the crystal's structure and ground state.", "A partly filled 5f shell has several states in r²SCAN, and a calculation can end in one that is up to 0.1 eV per atom above the lowest, with another gap and another ranking of the magnetic orders.", "r²SCAN puts the filled 5f levels of plutonium too high and the empty ones too low, so the real gap may be much wider than r²SCAN's, as it was by 1.5 to 2 eV in our tests of three dioxides.", "With spin–orbit coupling a gap in r²SCAN is usually too narrow, so it needn't be nearer the real one than the gap without.", "r²SCAN can choose the wrong magnetic order, or give one to a crystal that really has none."], "caution": "Some of these results are doubtful; see the notes after them.", "structure": {"cell": {"a": 8.366}, "sites": [["Ba", "8c", 0.25, 0.25, 0.25], ["Pu", "4a", 0, 0, 0], ["Ti", "4b", 0.5, 0.5, 0.5], ["O", "24e", 0.2634, 0, 0]], "relaxed_in": "r²SCAN", "starting_structure": "a calculated one from the Open Quantum Materials Database"}, "values": {"refractive_index_at_long_wavelengths": 2.13, "electronic_permittivity": 4.52, "refractive_index_at_589_nm": 2.19, "abbe_number": 23, "onset_of_direct_absorption_at_1_per_μm_eV": 3.6, "onset_above_band_gap_eV": 0.17, "onset_of_direct_absorption_at_10_per_μm_eV": 3.72, "direct_absorption_at_589_nm_per_μm": 0, "efficiency_of_an_ideal_solar_cell_0.5_μm_thick_by_direct_absorption_percent": 0.9}, "ground_state": {"method": "r²SCAN", "program": "dft", "energy_above_hull_meV_per_atom": 21, "magnetic_order": "antiferromagnetic"}, "notes_on_the_results": {"notes": ["Every transition is moved up by 2.20 eV, which makes the least direct gap 3.43 eV, as in HSE06. That is also its band gap.", "The transition across r²SCAN's least direct gap is forbidden or nearly so: its Kane energy 2|p|²/m is under 0.01 eV. No transition at that point up to 3.0 eV higher has a mean Kane energy of 1 eV.", "Some polarisation reaches 1 per μm at 3.59 eV, and at 3.77 eV all of them do, a spread of 0.18 eV.", "Up to 10 eV, the mean ε₂, smoothed by 0.1 eV, has peaks of 1.9 at 4.4 eV and 8.0 at 7.2 eV.", "The shift exceeds the gap that it corrects, so the strength of the absorption near the edge is uncertain. Where that absorption is strong, the index is uncertain too, even at long wavelengths. In a magnet one shift for all transitions is crude, and those within an ion's own shell, which colour many such crystals, are missing. Its magnetic order, with its orbitals, has less symmetry than the given structure, and so adds to any difference between polarisations. Domains, or warmth, would average that part out. With Pu, spin–orbit coupling could lower the edge by anything from almost nothing to about 1.2 eV, and no value from this spectrum is corrected for that. If p, d or f levels of Pu form a band edge, spin–orbit coupling mixes them, which can brighten a weak or forbidden transition, though not one that parity forbids, and can shrink the spread between polarisations. r²SCAN misplaces the f levels of Pu, so the transitions from or to them are unreliable.", "The order of its spins splits polarisations that the given structure makes alike, so the spread of the onsets is unsure, and the birefringence may owe something to that order.", "The remaining notes are on the crystal's structure and ground state.", "The ground state's moments on plutonium are the spins alone, without the orbital moments that spin–orbit coupling brings. The real moments on plutonium, and their order, may be quite different, or they may vanish."]}, "run_times": {"this_property": ["HSE06 single point with band energies, 2 runs (20 atoms, 36 k-points, bands at 7 k-points, spin-polarised): 9.1 to 12 min each on 16 vCPUs (Intel Xeon).", "PBEsol+U single point, 2 runs (20 atoms, 16 k-points, spin-polarised): 20 to 21 s each on 4 vCPUs (Intel Xeon).", "PBEsol+U search for the lowest filling of the orbitals (20 atoms, 16 k-points, spin-polarised, light settings): 48 s on 4 vCPUs (Intel Xeon).", "r²SCAN single point with independent-particle optics, 2 runs (20 atoms, 256 k-points, spin-polarised): 2.2 min (1 k-point for the optics, 81 empty bands) and 21 min (116 empty bands, k·p interpolation between the k-points) on 16 vCPUs (Intel Xeon).", "Together these used 12 vCPU-hours."]}}